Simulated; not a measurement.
{"step": "Ru(cymene)(chd)* → Ru(cyclo[CH2CHCHCHCHCH])(cymene)* + H*", "covered_by": "O*, 12 in the cell, or 7.5 a nm²", "abbreviations": {"cymene": "p-cymene, C10H14", "chd": "1,3-cyclohexadiene, C6H8"}, "face": "Ru(0001)", "about": "Part of a network of reactions for the thermal atomic layer deposition of Ru on itself. The slab was cut from the crystal at rev-vdW-DF2's lattice (a = 2.711, c = 4.276 Å), and is 6.4 Å thick, with its lowest 50% of atoms held. In rev-vdW-DF2's tests of this slab with Cl, CO and an adatom, a finer k-mesh than the energies' moved an energy of adsorption by up to 0.01 eV (0.5%), a wider cell (where the site was the same) by 0.01 eV (0.6%), and more held layers by 0.07 eV (3.3%), where the percentages are of those energies' mean size.", "method": "Plane-wave PAW DFT in our DFT code. rev-vdW-DF2 made the structures and vibrations, from starts that learned potentials proposed, and r²SCAN+rVV10, optB88-vdW and RPBE are single points on those structures. optB88-vdW is close kin to rev-vdW-DF2, so their agreement shows little. RPBE has no dispersion, so it binds large fragments too weakly, to the slab and to each other. A star marks what is adsorbed. Energies are electronic, with no zero-point energy unless they say so. PET-MAD ran with D3 dispersion. The slab is Ru100, with its lowest 50 atoms held, in a cell of 1.59 nm² by 27.5 Å, with a dipole correction. Its k-mesh is 2×2 shifted for structures and 3×3 shifted for energies, which are extrapolated from a Gaussian smearing of 0.2 eV. Each energy had a search for lower electronic states. rev-vdW-DF2's also tested for a magnet, and the other methods have spin only where it found one. In a bond or a structure the slab's atoms are marked (s) and the layer's (l), and z is from the slab's highest atom under the layer alone. Atoms count as bonded within 1.22 times the sum of their covalent radii plus 0.1 Å, and hollows of different stacking aren't told apart. Wavenumbers are with the slab held still, so by the reduced mass the stretch of a bond to one of its atoms is too low, by up to about half where that atom is much the lighter. The layer is held still too, so the stretch of a heavy atom's bond to one of its light atoms can be several times too low. The layer's copies are spectators, and whatever the equation names is added to them. Every structure has that same count, which stay whole on the slab but are arranged anew, and its energy is taken against the layer alone, as its own search arranged it, which needn't be the lowest way. What is added can squeeze the spectators into the rest of a small cell, which can cost more than on a wide face at this coverage. Only a metal atom that is added, bare or in a complex, may bond to spectators, and not if one of its ligands is their like. Any other bond to one counts as another species, and so as another step. Whether such a layer would form, or last at a process's temperature, isn't tested here. Each reactant and product is at its lowest found, in a cell of its own with the whole layer. But Ru(cymene)(chd)* was sought by landing the free molecule, so a lower form may lie behind a barrier. A path may pass through such a form, and the values still count from the given one.", "the_layer_alone_in_rev-vdW-DF2": {"copies_by_their_bonds": {"O to 3 Ru": 12}}, "search": "The learned potential PET-MAD began 18 scans and 40 guesses with the bonds half made, tried tops in 64 further arrangements of the spectators, and refined the lowest. DFT tried 3 of its lowest paths, and a lower one may exist. Moves between sites, of the spectators too, are taken to be faster than the step.", "known_errors": ["Against 15 barriers of small molecules on Ru, Rh, Ir and NiAl, derived from measurements (three are those of functionals that match molecular beams, one of them RPBE), the mean absolute error was 0.41 eV (46% of the mean size) in rev-vdW-DF2, 0.50 (55%) in r²SCAN+rVV10, 0.35 (39%) in optB88-vdW and 0.16 (18%) in RPBE. On average rev-vdW-DF2 put the 7 from the gas 0.56 eV (77%) too low, the 5 splittings on the surface 0.29 eV (31%) too low and the 3 recombinations 0.28 eV (22%) too high. In rev-vdW-DF2, 29 differences between them of over 0.2 eV (0.87 on average) were 58% off, and 86% had the right sign. So rev-vdW-DF2 missed our pass mark (0.2 eV and 25%, with differences under 50% off and 85% right in sign). RPBE met it. Trends between faces are barely tested. No measured case had a halogen, a precursor or a large ligand, or was on Mo or a silicide.", "In all 26 whole reactions that were checked against tabulated enthalpies (of metal halides, carbonyls and RuO₄), all four methods put the way from the gaseous precursor to the film too far uphill, by a mean 1.6 to 1.9 eV a molecule (47% to 57% of the mean size). Their spread doesn't show this error, and how it's shared among the steps is unknown.", "That check is of clean faces. Among spectators only two values were checked, water's binding among O on Ru and CO's barrier to burning among O on Rh (with 0.44 of a layer, against the measured 0.5), and the mean absolute error was 0.18 eV (20% of the mean size) in rev-vdW-DF2, 0.33 (37%) in r²SCAN+rVV10, 0.18 (21%) in optB88-vdW and 0.27 (30%) in RPBE. These are too few for a pass.", "A lower arrangement may exist. A fragment that is no step's reactant has seldom had such a start.", "Of 161 random states and tops on covered faces, a search twice as long from another seed found one lower by over 0.1 eV for 29 (18%), by 1.12 eV at most, and only a higher one for 25. It found one for 1 of the 2 that had none.", "In 14 random cases with no spin in the narrower cells, VASP's r²SCAN+rVV10 gave the saddles' heights over their two ends within 0.008 eV of this program's on average (1.0% of their mean size), and 0.04 eV at worst."], "outcome": "The top is a saddle that was converged on DFT's forces, with a negative curvature along its mode. DFT relaxations from its two sides gave the structures before and after it. Those could stop at 0.05 eV/Å, so either may be a shelf and no true minimum.", "top_above_the_reactants_eV": {"covered": {"rev-vdW-DF2": 0.51, "r²SCAN+rVV10": 0.52, "optB88-vdW": 0.71, "RPBE": 1.34, "range": "0.83 eV, 108% of their mean size (0.20 eV without RPBE)"}, "clean": {"rev-vdW-DF2": 0.79, "r²SCAN+rVV10": 0.9, "optB88-vdW": 0.75, "RPBE": 0.16}}, "top_above_the_free_molecule_eV": {"covered": {"rev-vdW-DF2": -0.74, "r²SCAN+rVV10": -1.0, "optB88-vdW": -0.85, "RPBE": 1.41, "range": "2.41 eV, 241% of their mean size (0.26 eV without RPBE)", "signs": "differ, but only by RPBE's"}, "clean": {"rev-vdW-DF2": -1.05, "r²SCAN+rVV10": -1.44, "optB88-vdW": -1.01, "RPBE": 1.2}}, "rise_of_the_top_from_the_clean_face_eV": {"rev-vdW-DF2": 0.31, "r²SCAN+rVV10": 0.44, "optB88-vdW": 0.16, "RPBE": 0.21, "range": "0.28 eV, 100% of their mean size (0.28 eV without RPBE)", "signs": "agree"}, "rates": {"about": "By transition-state theory, at kT/h over the highest in free energy of the top and the two sides, with no tunnelling, diffusion or count of equivalent paths. Where two fragments meet, a constant is per site, and is to be multiplied by both coverages. The adsorbate's atoms vibrate harmonically on a rigid slab, with imaginary modes and those under 50 cm⁻¹ raised to that, which understates the entropy of what is loosely bound. They leave out the layer's own vibrations and the entropy of its arrangements. The products apart have no energy here, so no rise to them is counted.", "°C": [200, 300, 400], "forward": {"rev-vdW-DF2_zero_point_change_to_the_top_eV": -0.23, "rev-vdW-DF2_prefactor_over_the_top_at_300_°C_per_s": "2.6e+12", "log10_rate_constant_per_s": {"rev-vdW-DF2": [9.3, 9.9, 10.4], "r²SCAN+rVV10": [9.3, 9.9, 10.3], "optB88-vdW": [7.3, 8.2, 8.9], "RPBE": [0.5, 2.6, 4.1], "range": [8.8, 7.3, 6.3], "range_without_RPBE": [2.0, 1.7, 1.5]}}, "from_the_gas": {"about": "Of an ideal gas that is trapped at every collision, and then either leaves or takes this step, on 15 sites a nm². It assumes a free way to where the path begins, which may be a ready hole in the layer, so the real chance may be orders of magnitude lower.", "collisions_per_site_and_s_at_10_Pa": [4500.0, 4100.0, 3800.0], "log10_chance_per_collision_if_the_way_in_is_free": {"rev-vdW-DF2": [0.0, 0.0, 0.0], "r²SCAN+rVV10": [0.0, 0.0, 0.0], "optB88-vdW": [0.0, 0.0, 0.0], "RPBE": [-19.2, -16.7, -14.9], "range": [19.2, 16.7, 14.9], "range_without_RPBE": [0.0, 0.0, 0.0]}}}, "in_rev-vdW-DF2": {"apart": {"Ru(cymene)(chd)*": "it lies clear of the slab"}, "along_the_path": {"before": {"eV_against_the_top_on_the_structures_mesh": -0.49, "parting_C35–H36_Å": 1.17, "bonded": "H to 1 Ru (×2); C to 1 Ru"}, "top": {"eV_against_the_top_on_the_structures_mesh": 0.0, "parting_C35–H36_Å": 1.67, "bonded": "C to 1 Ru (×2); H to 1 Ru (×2)"}, "after": {"eV_against_the_top_on_the_structures_mesh": -0.73, "parting_C35–H36_Å": 3.75, "bonded": "H to 3 Ru"}}, "at_the_top": {"bonds_to_the_slab_Å": {"C35–Ru(s)": [2.46], "H36–Ru(s)": [1.71], "C38–Ru(s)": [2.37], "H39–Ru(s)": [1.92]}, "own_bonds_Å": {"Ru1–C6": 2.22, "C2–C6": 1.5, "Ru1–C7": 2.24, "C6–C7": 1.43, "Ru1–C9": 2.24, "C7–C9": 1.42, "Ru1–C11": 2.26, "C9–C11": 1.42, "C11–C12": 1.51, "C12–C14": 1.53, "C12–C18": 1.54, "Ru1–C22": 2.21, "C11–C22": 1.43, "Ru1–C24": 2.2, "C6–C24": 1.43, "C22–C24": 1.42, "Ru1–C26": 2.16, "Ru1–C28": 2.16, "C26–C28": 1.42, "Ru1–C30": 2.22, "C28–C30": 1.43, "C30–C32": 1.52, "C32–C35": 1.53, "Ru1–C38": 2.2, "C26–C38": 1.45, "C35–C38": 1.46, "C38–H39": 1.15}, "bader_charge_e": 0.41, "bader_charges_e": {"Ru1": 0.67, "C2": 0.04, "C6": -0.04, "C7": -0.08, "C9": -0.09, "C11": -0.06, "C12": 0.08, "C14": 0.02, "C18": 0.02, "C22": -0.09, "C24": -0.09, "C26": -0.09, "C28": -0.09, "C30": -0.11, "C32": 0.07, "C35": -0.1, "C38": -0.24}, "work_function_eV": {"the_layer_alone": 6.06, "with_it": 4.23}, "wavenumbers_cm-1": "796i 21 30 35 46 50 56 79 92 105 152 157 167 176 186 217 234 244 270 291 298 331 344 348 379 387 408 424 428 438 501 502 525 554 561 608 630 657 675 770 792 794 836 842 862 872 875 876 902 908 911 916 931 942 947 972 989 1008 1017 1042 1043 1076 1078 1102 1103 1126 1128 1139 1177 1190 1202 1247 1261 1266 1292 1313 1320 1339 1347 1365 1370 1371 1372 1402 1415 1428 1433 1436 1437 1439 1450 1456 1460 1471 1510 1657 2341 2893 2928 2931 2942 2943 2989 2994 3000 3000 3001 3011 3015 3025 3036 3046 3053 3076 3077 3097 3101", "to_the_nearest_spectators_Å": ["H27–O(l) 2.28", "H13–O(l) 2.28", "H36–O(l) 2.75"], "structure_Å": "Ru1 0.00 0.00 4.11; C2 1.91 2.66 4.94; H3 1.14 3.11 5.58; H4 1.87 3.12 3.95; H5 2.89 2.90 5.38; C6 1.74 1.17 4.86; C7 2.16 0.46 3.69; H8 2.57 1.01 2.84; C9 1.96 -0.94 3.59; H10 2.22 -1.44 2.65; C11 1.37 -1.71 4.63; C12 1.21 -3.20 4.44; H13 0.93 -3.35 3.38; C14 0.11 -3.83 5.30; H15 -0.85 -3.31 5.17; H16 0.38 -3.81 6.37; H17 -0.03 -4.88 5.01; C18 2.56 -3.91 4.65; H19 3.34 -3.48 3.99; H20 2.47 -4.98 4.41; H21 2.90 -3.80 5.69; C22 0.98 -1.00 5.81; H23 0.48 -1.53 6.62; C24 1.17 0.40 5.92; H25 0.82 0.92 6.82; C26 -1.31 1.38 3.09; H27 -1.01 2.40 2.84; C28 -1.88 1.04 4.35; H29 -1.99 1.80 5.13; C30 -2.15 -0.35 4.56; H31 -2.40 -0.67 5.57; C32 -2.76 -1.13 3.41; H33 -2.91 -2.19 3.66; H34 -3.75 -0.71 3.14; C35 -1.76 -1.01 2.26; H36 -3.04 -0.99 1.19; H37 -1.11 -1.89 2.15; C38 -1.05 0.27 2.20; H39 -0.04 0.30 1.63; Ru(s) -2.09 -1.56 -0.11; Ru(s) -0.73 0.72 -0.11; O(l) -0.71 3.92 1.18; O(l) 0.55 -3.10 1.14; O(l) -4.79 -3.11 1.15"}}, "notes": ["Ru(cymene)(chd)* is bound differently on the clean face (C to 1 Ru (×3); H to 1 Ru), so the two faces' values are of unlike states."], "doubts": ["The barrier to getting through the layer from the gas has no estimate here, and may be what limits this step.", "Some of these results are doubtful; see the notes after them."], "notes_on_the_results": {"doubts": ["Ru(cymene)(chd)* has no bond to the surface, but a Bader charge of +0.57 e in rev-vdW-DF2. The energy of such a transfer of charge depends on the cell's area, and these functionals tend to overstate it."]}, "run_times": ["a search for a fragment's layers with the learned potential PET-MAD (137 atoms): 3,325 s on 16 vCPUs (AMD EPYC).", "anneals by molecular dynamics, and relaxations with a learned potential, and not DFT (112 atoms): 113 s on one shared H100.", "relaxations with a learned potential, and not DFT (112 atoms): 1 s on one shared H100.", "rev-vdW-DF2 relaxation of a slab in our DFT code, 4 runs (112 atoms): 83 to 99 s each on 16 vCPUs (AMD EPYC).", "rev-vdW-DF2 single point on a slab in our DFT code, with a search for lower electronic states, 3 runs (112 atoms): 66 to 700 s each on 16 vCPUs (AMD EPYC).", "a search for a fragment's poses with the learned potential PET-MAD (139 atoms): 688 s on 16 vCPUs (AMD EPYC).", "a search for a step's saddles with the learned potential PET-MAD, 2 runs (139 to 151 atoms): 2,518 to 2,861 s each on 16 vCPUs (AMD EPYC).", "a search for a fragment's poses among spectators with the learned potential PET-MAD (151 atoms): 557 s on 16 vCPUs (AMD EPYC).", "rev-vdW-DF2 search for a saddle and its ends in our DFT code, with the learned potential PET-MAD choosing the steps (151 atoms): 5,546 s on 16 vCPUs (Intel Xeon).", "r²SCAN+rVV10 single point on a slab in our DFT code, with a search for lower electronic states, 2 runs (112 to 151 atoms): 411 to 1,005 s each on 16 vCPUs (AMD EPYC, Intel Xeon).", "optB88-vdW single point on a slab in our DFT code, with a search for lower electronic states, 2 runs (112 to 151 atoms): 93 to 217 s each on 16 vCPUs (AMD EPYC).", "RPBE single point on a slab in our DFT code, with a search for lower electronic states, 2 runs (112 to 151 atoms): 111 to 116 s each on 16 vCPUs (AMD EPYC).", "a run of our DFT code that needed more memory (151 atoms): 489 s on 16 vCPUs (Intel Xeon).", "rev-vdW-DF2 single point on a slab in our DFT code, with a search for lower electronic states (151 atoms): 588 s on 32 vCPUs (AMD EPYC).", "rev-vdW-DF2 force constants of an adsorbate by finite differences in our DFT code, 7 runs (151 atoms): 1,411 to 3,295 s each on 16 vCPUs (AMD EPYC, Intel Xeon)."]}